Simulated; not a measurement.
{"formula": "TaNbNi", "space_group": "Ima2", "property": "relaxed structure and formation energy", "method": {"name": "r²SCAN", "program": "dft", "known_error": "On alloys and other crystals with few anions or none in our tests, it missed measured formation enthalpies by 0.05 eV per atom and volumes by 1.5% on average. Its competing phases and elements may have used any of our builds. Put on one zero, their energies agreed within 0.13 meV per atom in nine of ten, but about one magnetic run in fifty ended in another state."}, "notes": ["A learned potential took the relaxation's first steps, and DFT finished it. No distortion of lower symmetry was looked for, except any that an order of spins or orbitals brings, so the crystal may be unstable against one.", "The values with spin–orbit coupling rest on a further run, with no atom moved. All the others leave it out.", "The hull is built from a list of measured and predicted phases of these elements, in the same method. Most of those were relaxed by a learned potential and then loosely by DFT, which in a few left the potential's cell as it was.", "In our tests the cohesive energies of 22 transition metals missed by 0.4 eV per atom on average, and a compound carries its elements' errors in proportion.", "The states at the Fermi level are averaged over about 0.1 eV.", "The formation energy is relative to bcc Ta, bcc Nb and ferromagnetic fcc Ni."], "structure": {"cell": {"a": 4.85, "b": 6.2, "c": 6.193}, "sites": [["Ta", "4b", 0.25, 0.1595, 0], ["Nb", "4b", 0.25, 0.6578, 0.1829], ["Ni", "4a", 0, 0, 0.3408]], "relaxed_in": "r²SCAN", "before_relaxation": {"source": "a calculated one from the Alexandria database", "space_group": "Ima2", "cell": {"a": 4.862, "b": 6.25, "c": 6.252}, "sites": [["Ta", "4b", 0.25, 0.1591, 0], ["Nb", "4b", 0.25, 0.6568, 0.1838], ["Ni", "4a", 0, 0, 0.3408]]}}, "values": {"formation_energy_eV_per_atom": -0.208, "energy_above_hull_meV_per_atom": 3, "cohesive_energy_eV_per_atom": 6.56, "band_gap_eV": 0.0, "states_at_fermi_level_per_eV_per_atom": 1.02, "unenhanced_sommerfeld_coefficient_mJ_per_K2_per_mol_of_atoms": 2.41, "density_g_per_cm3": 11.86, "volume_Å3_per_atom": 15.52, "magnetic_order": "none", "formation_energy_with_spin_orbit_eV_per_atom": -0.214, "band_gap_with_spin_orbit_eV": 0.0, "states_at_fermi_level_with_spin_orbit_per_eV_per_atom": 1.04, "dimensions_of_bonding": 3, "is_polar": true, "nearest_neighbours_Å": {"Ni–Ni": 2.42, "Nb–Ni": 2.63, "Ta–Ni": 2.63}, "neighbours": {"Ta": "4 Ni at 2.63 Å, 7 Nb at 2.78 to 3.31 Å and 4 Ta (2 at 3.13 and 2 at 3.29 Å)", "Nb": "4 Ni at 2.63 Å, 7 Ta at 2.78 to 3.31 Å and 4 Nb (2 at 3.12 and 2 at 3.30 Å)", "Ni": "2 Ni at 2.42 Å, 4 Ta at 2.63 Å and 4 Nb at 2.63 Å"}, "lowest_mixture_of_other_formulas": [{"formula": "Nb2Ni", "space_group": "I4/mcm", "share_of_atoms": 0.5, "formation_energy_eV_per_atom": -0.169, "structure_is_by_analogy": true}, {"formula": "Ta2Ni", "space_group": "I4/mcm", "share_of_atoms": 0.5, "formation_energy_eV_per_atom": -0.253, "structure_is_from": "the Materials Project"}], "energy_above_that_mixture_meV_per_atom": 3}, "notes_on_the_results": {"notes": ["Another structure of this formula, one from Alexandria in space group Fmmm, lies 2 meV per atom below the crystal, which counts as a tie, and has nearly the same volume.", "No lower state came from starting with parallel or opposed spins."]}, "run_times": {"relaxation_and_ground_state": ["The learned potential PET-OMat, first guess at the structure, which DFT may not use (6 atoms): 10 s on 4 vCPUs (AMD EPYC).", "r²SCAN single point, 14 runs: from 9 s (6 atoms, 320 k-points, light settings) to 38 s (12 atoms, 160 k-points, spin-polarised, light settings) on 4 vCPUs (AMD EPYC), summing to 4.4 min.", "r²SCAN single point, 4 runs (spin-polarised, light settings): from 12 s (6 atoms, 320 k-points) to 17 s (12 atoms, 180 k-points) on 16 vCPUs (AMD EPYC), summing to 58 s.", "r²SCAN relaxation (6 atoms, 384 k-points, 5 steps): 30 s on 4 vCPUs (AMD EPYC).", "r²SCAN single point with band energies (6 atoms, 500 k-points, bands at 390 k-points): 10 s on 16 vCPUs (AMD EPYC).", "r²SCAN single point with density of states (6 atoms, 6×6×6 k-mesh, 12×12×12 k-mesh for the density of states): 26 s on 4 vCPUs (AMD EPYC).", "r²SCAN+SOC single point with density of states (6 atoms, 6×6×6 k-mesh, 12×12×12 k-mesh for the density of states): 21 s on 16 vCPUs (AMD EPYC).", "Together these used 46 vCPU-minutes."]}}